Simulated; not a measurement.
{"formula": "Cs2NaErCl6", "space_group": "Fm-3m", "property": "point defect", "of": {"defect": "O on Cl's site"}, "method": {"name": "r²SCAN+rVV10 supercell at one k-point, searched from several starting structures in PBEsol, corrected for its size, and set against HSE06's band edges", "program": "VASP 6.6.1, with our DFT code for the band edges and the permittivity, and pydefect 0.10.1 for the correction", "known_error": "Twenty-four acceptors' levels were 0.26 eV from measured ones on average, and mostly too deep; formation energies were 0.5 eV off for Schottky and Frenkel pairs, nearly all in halides, and a like calculation of neutral oxygen vacancies was 0.8 eV off."}, "notes": ["Charges from +3 to −1 were calculated, in a supercell of 50 atoms whose images lie 10.6 Å apart. There, at one mean-value k-point, away from Γ, VASP relaxed 18 defect structures with PBEsol, and then, with r²SCAN+rVV10, the best at each charge that the defect held. A relaxation stops, often at its first step in the second functional, once it is predicted to gain under 4 meV more in the first or 8 meV in the second, and that gain is counted. One that runs out of steps may have up to 50 meV left. The size correction (after Kumagai and Oba) uses a static permittivity of 7.1.", "The remaining notes are on the crystal's structure and ground state.", "Er is calculated as trivalent, with its 4f electrons held in the core, so their moment and levels are left out. Its PAW file is pslibrary's, regenerated with an added f projector that was set by agreement with VASP.", "The gap in r²SCAN+rVV10 is usually too narrow, but the 4f levels that are left out, above all Pr's and Tb's, can really lie inside a wide gap, and make the real one narrower still."], "caution": "Some of these results are doubtful; see the notes after them.", "values": {"host_band_gap_eV": 6.71, "stable_charges": [1, 0, -1], "transition_levels": [{"charges": "+1/0", "above_valence_band_eV": 1.71, "below_conduction_band_eV": 5.01}, {"charges": "0/-1", "above_valence_band_eV": 2.38, "below_conduction_band_eV": 4.34}], "formation_energy_with_fermi_level_at_valence_band_top_eV": {"+2": 0.77, "+1": 0.57, "0": 2.28, "-1": 4.66}, "formation_energy_with_fermi_level_in_mid_gap_eV": 1.3, "growth_for_these_energies": {"favours_the_defect": "most", "chemical_potentials_from_elements_at_0_K_eV": {"O": -1.27, "Cl": -1.2}, "in_equilibrium_with": ["Cl₂ gas at 1000 K and 1 bar", "solid NaCl from the Materials Project", "solid CsCl from the Materials Project", "solid ErOCl (structure by analogy)"]}, "unpaired_electrons": {"+1": 0, "0": 1, "-1": 0}, "capture_of_a_carrier": {"charge_before": 0, "captures": "electron", "zero_phonon_line_eV": 4.34, "relaxation_energy_eV": 1.47, "mean_phonon_energy_meV": 32, "huang_rhys_factor": 45.8, "classical_barrier_to_nonradiative_capture_eV": 1.39, "emission_peak_if_radiative_eV": 2.86, "emission_width_at_300_K_eV": 0.69}}, "structure": {"cell": {"a": 10.59}, "sites": [["Cs", "8c", 0.25, 0.25, 0.25], ["Na", "4a", 0, 0, 0], ["Er", "4b", 0.5, 0.5, 0.5], ["Cl", "24e", 0.2555, 0, 0]], "relaxed_in": "r²SCAN+rVV10", "starting_structure": "a calculated one from the Materials Project"}, "ground_state": {"method": "r²SCAN+rVV10", "program": "our DFT code", "energy_above_hull_meV_per_atom": 0, "magnetic_order_without_4f_moments": "none"}, "notes_on_the_results": {"notes": ["Aligned by the mean electrostatic potential, HSE06's valence-band top lies 0.56 eV below r²SCAN+rVV10's, and its conduction-band bottom 0.31 eV above r²SCAN+rVV10's, whose gap is 5.85 eV with the supercell's settings. The 4f electrons of Er are held in the core, so any band edge, level or trapping that they would bring is left out. Unless it is said below, a deep level stays put while those edges move, so its depth changes by that edge's shift.", "At a charge of −1, it has 1 Er at 1.96 Å and 1 Na at 2.20 Å, where Cl had 1 Er at 2.59 Å and 1 Na at 2.71 Å, and lies 0.5 Å off the site, and one Na atom has moved 0.8 Å towards the defect's site. At a charge of 0, with one unpaired electron and 90% of the atoms' spin on one O, it has 1 Er at 2.19 Å and 1 Na at 2.38 Å, where Cl had 1 Er at 2.59 Å and 1 Na at 2.71 Å, and lies 0.4 Å off the site. At a charge of +1, it has 1 Cl at 1.70 Å and 1 Er at 2.16 Å, where Cl had 1 Er at 2.59 Å and 1 Na at 2.71 Å (of which 1 Na is now 4.59 Å away), and lies 2.3 Å off the site, and one Cl atom has moved 0.9 Å towards the defect's site.", "At a charge of 0 the defect can capture an electron from the conduction-band bottom, which frees 4.34 eV. The atoms then move, by 7.6 amu^½ Å in mass-weighted distance, and give 1.47 eV to phonons, so the emission peaks at 2.86 eV. Of that relaxation, 0.40 eV is the correction for the cell's size, mostly for the ions' polarisation beyond it. The motion and its forces are only those within the cell. By the forces that set off that motion, the phonons' mean energy is 32 meV, and so the Huang–Rhys factor is 46. That makes the band 0.51 eV wide at half its height in the cold, and 0.69 eV at 300 K. The two states' parabolas cross 1.4 eV up, which is the classical barrier to capture without light. Any error in HSE06's gap passes into these energies. Stiff modes rule the phonons' mean energy, so the Huang–Rhys factor is a lower bound. The electron is taken from its band's edge, though by this method it first traps itself in this crystal, by 0.45 eV, which would lower the zero-phonon line by as much. In our tests in GaN, this method's emission peaks were 0.15 to 0.9 eV too low.", "With the Fermi level at the valence-band top, the formation energy is 2.19 eV at a charge of +3. By these runs that charge is never stable, and in a larger cell the defect may not keep it.", "Cl₂ and O₂ are taken as no richer than at 1000 K and 1 bar, and all else is at 0 K. With the Fermi level less than 2.06 eV below the conduction-band bottom its energy is below zero, so it would form until it had pushed the Fermi level back.", "At a charge of +1 it has moved so far that it is really an interstitial beside a vacancy. Only the nearest neighbours are listed, so longer bonds may be left out. HSE06 often makes so wide a gap too narrow, by a few tenths of an eV or, in the widest, by over 2 eV, so levels may lie further from one edge or both than is given, and one just inside the true gap may be missed. The edges' error also passes into the formation energies of charged states, and of those with a shallow or localised carrier."]}, "run_times": {"this_property": ["Our DFT code, r²SCAN single point, 2 runs (10 atoms): 7 s (3×3×3 k-mesh) and 7 s (5×5×5 k-mesh) on 4 vCPUs (AMD EPYC).", "Our DFT code, r²SCAN single point with band energies, 3 runs (10 atoms): from 7 s (3×3×3 k-mesh, bands at 2 k-points) to 10 s (3×3×3 k-mesh, bands at 20 k-points) on 4 vCPUs (AMD EPYC), summing to 26 s.", "Our DFT code, HSE06 single point (10 atoms, 16 k-points): 16 s on 16 vCPUs (AMD EPYC).", "Our DFT code, r²SCAN DFPT Γ-point phonons, permittivity and Born charges with their ground state (10 atoms, 3×3×3 k-mesh, 4×4×4 k-mesh for the field's response in a reduced basis, 10×10×10 k-mesh for the sum of the electric susceptibility): 4.0 min on 4 vCPUs (AMD EPYC).", "pydefect, finite-size charge corrections, 20 runs: 2 to 4 s each on 4 vCPUs, summing to 51 s.", "Its runs, timed or not, include those on the perfect crystal, and any on an element, but not those behind its hull of competing phases."]}}